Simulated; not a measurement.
{"formula": "Zr6NiGa2", "space_group": "P-62m", "property": "magnetic ground state among collinear orders", "method": {"name": "r²SCAN", "program": "dft", "known_error": "On metals with no moment on V to Ni or in an f shell in our tests, it told rightly whether a magnet has a net moment or is an antiferromagnet in 4 of 7, gave moments to 7 of 18 that have no magnetic order, and made weak magnets' moments several times too large."}, "notes": ["The moments are spins alone, and a site's is that within a sphere whose radius is about 0.4 of its atom's shortest bond.", "A label such as Zr1 counts that element's sites, in the structure's order."], "caution": "Some of these results are doubtful; see the notes after them.", "values": {"magnetic_order": "ferromagnetic", "kind_of_order_is_decided_in_this_method": false, "net_moment_μB_per_formula_unit": 0.71, "magnetisation_T": 0.046, "site_moments_μB": {"Zr1": 0.05, "Zr2": 0.05, "Ni": 0.03}, "spin_polarisation_at_fermi_level_percent": -19, "list_of_orders": [{"order": "parallel spins", "energy_meV_per_magnetic_atom": -0.8}, {"order": "no moments", "energy_meV_per_magnetic_atom": 0}]}, "structure": {"cell": {"a": 7.804, "c": 3.401}, "sites": [["Zr", "3f", 0.4053, 0, 0], ["Zr", "3g", 0.7474, 0, 0.5], ["Ni", "1a", 0, 0, 0], ["Ga", "2d", "1/3", "2/3", 0.5]], "relaxed_in": "r²SCAN", "starting_structure": "a calculated one from the Materials Project"}, "ground_state": {"method": "r²SCAN", "program": "dft", "energy_above_hull_meV_per_atom": 11}, "notes_on_the_results": {"notes": ["By their coarse meshes of k-points, the list's energies can be several meV off.", "The polarisation is averaged over about 0.1 eV, and is negative since it favours the minority spin.", "The magnetic order is undecided, since the lowest states are too close to rank with confidence. One of them has no moments, and the values are for another. DFT often gives a metal weak moments that the real one lacks, so this one's may not be real.", "This is the lowest state found from eight collinear starts. The list's distances and energies, per Zr or Ni atom, are from rougher runs with fewer k-points, on the structure relaxed from parallel spins. With the full k-points, and relaxed only where that promised a gain, the best other state lies 0.3 meV per Zr or Ni atom higher."]}}